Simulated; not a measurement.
{"series": "A molecule breaks one of a surface atom's bonds (the etchant: HF; the surface: Si(100)-(2×1), with one H on each dimer atom; the site: 1; the bond: to *SiH (a dimer bond); the atom's end groups: F; the atom's bonds to the solid: 3; the atom's replaced neighbours: 2 Ge)", "what_changes": "the proton's relay", "about": "These values are gathered from the members' own records, and the series may have further members that aren't given here. A pair of members is compared in the methods that have both. The methods disagree on it if two put it in opposite orders, each by more than any stated margin, and it's otherwise too close to tell if one is within that margin. Signs are counted likewise. A percentage is null where the mean size is within the margin. Agreement between methods doesn't show that they're right.", "quantities": [{"quantity": "the barrier from the lowest earlier minimum on the surface to the saddle, in eV", "methods_and_checks": [{"for": ["H₂O"], "about": "Plane-wave PAW DFT on slabs in the DFT code, with no zero-point terms. A learned potential proposed the structures, r²SCAN+rVV10 converged them, and any other method is a single point on those. Where 17 saddles from the same search were set against experiments, mostly for small molecules on silicon and metals, r²SCAN+rVV10's energy from the gas was off by 0.38 eV on average (70% of their mean size), and too low in 16. Against seven measured activation energies of eliminations from silanes, halodisilanes and germanes in the gas, r²SCAN+rVV10 with zero-point terms was off by 0.18 eV on average (8%), and missed our mark on the changes between like reactions (0.28 eV off, or about 100% of their mean size). On those molecules ωB97M-V (7%) and CCSD(T) (5%) met our marks. The highest step of one atom's removal didn't predict the measured activation energies of eight whole etches of Si and SiO₂, and missed our mark. Three of those, all by halogens or their atoms, had a stage for which no path to a stable product was found, and the other five were off by 0.8 eV on average (about 80%). RPBE has no dispersion term, so can put a state that dispersion binds, as it does a large adsorbed molecule, far too high. The methods' agreement is therefore also counted without it."}, {"for": ["none"], "about": "Plane-wave PAW DFT on slabs in the DFT code, with no zero-point terms. A learned potential proposed the structures, r²SCAN+rVV10 converged them, and any other method is a single point on those. Where 17 saddles from the same search were set against experiments, mostly for small molecules on silicon and metals, r²SCAN+rVV10's energy from the gas was off by 0.38 eV on average (70% of their mean size), and too low in 16. Against seven measured activation energies of eliminations from silanes, halodisilanes and germanes in the gas, r²SCAN+rVV10 with zero-point terms was off by 0.18 eV on average (8%), and missed our mark on the changes between like reactions (0.28 eV off, or about 100% of their mean size). On those molecules ωB97M-V (7%) and CCSD(T) (5%) met our marks. The highest step of one atom's removal didn't predict the measured activation energies of eight whole etches of Si and SiO₂, and missed our mark. Three of those, all by halogens or their atoms, had a stage for which no path to a stable product was found, and the other five were off by 0.8 eV on average (about 80%). RPBE has no dispersion term, so can put a state that dispersion binds, as it does a large adsorbed molecule, far too high. The methods' agreement is therefore also counted without it. A value “on a cluster” is a hybrid's on the slab, corrected to the named method on a cluster that is cut from it, and so isn't independent of that hybrid's."}], "members": [{"member": "H₂O", "note": "Its own record lists a doubt.", "r²SCAN+rVV10": 1.02, "HSE06-D3(BJ)": 1.09, "rev-vdW-DF2": 1.05, "RPBE": 1.45, "ωB97M-V": 1.13}, {"member": "none", "note": "Its own record lists a doubt.", "r²SCAN+rVV10": 1.47, "CCSD(T) on a cluster": 1.76, "HSE06-D3(BJ)": 1.56, "rev-vdW-DF2": 1.41, "RPBE": 1.5, "ωB97M-V": 1.62}], "agreement": {"margin": 0.03, "all methods but RPBE and CCSD(T) on a cluster": {"on_each_member's_sign": {"agree": 2, "disagree": 0}, "on_each_pair's_order": {"agree": 1, "disagree": 0}}, "all methods": {"on_each_member's_sign": {"agree": 2, "disagree": 0}, "on_each_pair's_order": {"agree": 1, "disagree": 0}}, "HSE06-D3(BJ) against r²SCAN+rVV10": {"on_each_member's_sign": {"agree": 2, "disagree": 0}, "on_each_pair's_order": {"agree": 1, "disagree": 0}, "mean_difference": 0.08, "mean_absolute_difference_as_percent_of_the_mean_size": 6.4, "mean_absolute_difference_in_changes_between_members_as_percent_of_their_mean_size": 4.4}, "rev-vdW-DF2 against r²SCAN+rVV10": {"on_each_member's_sign": {"agree": 2, "disagree": 0}, "on_each_pair's_order": {"agree": 1, "disagree": 0}, "mean_difference": -0.015, "mean_absolute_difference_as_percent_of_the_mean_size": 3.6, "mean_absolute_difference_in_changes_between_members_as_percent_of_their_mean_size": 20.0}, "ωB97M-V against r²SCAN+rVV10": {"on_each_member's_sign": {"agree": 2, "disagree": 0}, "on_each_pair's_order": {"agree": 1, "disagree": 0}, "mean_difference": 0.13, "mean_absolute_difference_as_percent_of_the_mean_size": 10.4, "mean_absolute_difference_in_changes_between_members_as_percent_of_their_mean_size": 8.9}, "RPBE against r²SCAN+rVV10": {"on_each_member's_sign": {"agree": 2, "disagree": 0}, "on_each_pair's_order": {"agree": 1, "disagree": 0}, "mean_difference": 0.23, "mean_absolute_difference_as_percent_of_the_mean_size": 18.5, "mean_absolute_difference_in_changes_between_members_as_percent_of_their_mean_size": 88.9}}}, {"quantity": "the largest rise on the whole way from the reactants to the products, any desorption included, in eV", "methods_and_checks": [{"for": ["H₂O"], "about": "Plane-wave PAW DFT on slabs in the DFT code, with no zero-point terms. A learned potential proposed the structures, r²SCAN+rVV10 converged them, and any other method is a single point on those. Where 17 saddles from the same search were set against experiments, mostly for small molecules on silicon and metals, r²SCAN+rVV10's energy from the gas was off by 0.38 eV on average (70% of their mean size), and too low in 16. Against seven measured activation energies of eliminations from silanes, halodisilanes and germanes in the gas, r²SCAN+rVV10 with zero-point terms was off by 0.18 eV on average (8%), and missed our mark on the changes between like reactions (0.28 eV off, or about 100% of their mean size). On those molecules ωB97M-V (7%) and CCSD(T) (5%) met our marks. The highest step of one atom's removal didn't predict the measured activation energies of eight whole etches of Si and SiO₂, and missed our mark. Three of those, all by halogens or their atoms, had a stage for which no path to a stable product was found, and the other five were off by 0.8 eV on average (about 80%). RPBE has no dispersion term, so can put a state that dispersion binds, as it does a large adsorbed molecule, far too high. The methods' agreement is therefore also counted without it."}, {"for": ["none"], "about": "Plane-wave PAW DFT on slabs in the DFT code, with no zero-point terms. A learned potential proposed the structures, r²SCAN+rVV10 converged them, and any other method is a single point on those. Where 17 saddles from the same search were set against experiments, mostly for small molecules on silicon and metals, r²SCAN+rVV10's energy from the gas was off by 0.38 eV on average (70% of their mean size), and too low in 16. Against seven measured activation energies of eliminations from silanes, halodisilanes and germanes in the gas, r²SCAN+rVV10 with zero-point terms was off by 0.18 eV on average (8%), and missed our mark on the changes between like reactions (0.28 eV off, or about 100% of their mean size). On those molecules ωB97M-V (7%) and CCSD(T) (5%) met our marks. The highest step of one atom's removal didn't predict the measured activation energies of eight whole etches of Si and SiO₂, and missed our mark. Three of those, all by halogens or their atoms, had a stage for which no path to a stable product was found, and the other five were off by 0.8 eV on average (about 80%). RPBE has no dispersion term, so can put a state that dispersion binds, as it does a large adsorbed molecule, far too high. The methods' agreement is therefore also counted without it. A value “on a cluster” is a hybrid's on the slab, corrected to the named method on a cluster that is cut from it, and so isn't independent of that hybrid's."}], "members": [{"member": "H₂O", "note": "Its own record lists a doubt.", "r²SCAN+rVV10": 1.02, "HSE06-D3(BJ)": 1.09, "rev-vdW-DF2": 1.05, "RPBE": 1.45, "ωB97M-V": 1.13}, {"member": "none", "note": "Its own record lists a doubt.", "r²SCAN+rVV10": 1.47, "CCSD(T) on a cluster": 1.76, "HSE06-D3(BJ)": 1.56, "rev-vdW-DF2": 1.41, "RPBE": 1.5, "ωB97M-V": 1.62}], "agreement": {"margin": 0.03, "all methods but RPBE and CCSD(T) on a cluster": {"on_each_member's_sign": {"agree": 2, "disagree": 0}, "on_each_pair's_order": {"agree": 1, "disagree": 0}}, "all methods": {"on_each_member's_sign": {"agree": 2, "disagree": 0}, "on_each_pair's_order": {"agree": 1, "disagree": 0}}, "HSE06-D3(BJ) against r²SCAN+rVV10": {"on_each_member's_sign": {"agree": 2, "disagree": 0}, "on_each_pair's_order": {"agree": 1, "disagree": 0}, "mean_difference": 0.08, "mean_absolute_difference_as_percent_of_the_mean_size": 6.4, "mean_absolute_difference_in_changes_between_members_as_percent_of_their_mean_size": 4.4}, "rev-vdW-DF2 against r²SCAN+rVV10": {"on_each_member's_sign": {"agree": 2, "disagree": 0}, "on_each_pair's_order": {"agree": 1, "disagree": 0}, "mean_difference": -0.015, "mean_absolute_difference_as_percent_of_the_mean_size": 3.6, "mean_absolute_difference_in_changes_between_members_as_percent_of_their_mean_size": 20.0}, "ωB97M-V against r²SCAN+rVV10": {"on_each_member's_sign": {"agree": 2, "disagree": 0}, "on_each_pair's_order": {"agree": 1, "disagree": 0}, "mean_difference": 0.13, "mean_absolute_difference_as_percent_of_the_mean_size": 10.4, "mean_absolute_difference_in_changes_between_members_as_percent_of_their_mean_size": 8.9}, "RPBE against r²SCAN+rVV10": {"on_each_member's_sign": {"agree": 2, "disagree": 0}, "on_each_pair's_order": {"agree": 1, "disagree": 0}, "mean_difference": 0.23, "mean_absolute_difference_as_percent_of_the_mean_size": 18.5, "mean_absolute_difference_in_changes_between_members_as_percent_of_their_mean_size": 88.9}}}, {"quantity": "the saddle's energy from the gas, in eV", "methods_and_checks": [{"for": ["H₂O"], "about": "Plane-wave PAW DFT on slabs in the DFT code, with no zero-point terms. A learned potential proposed the structures, r²SCAN+rVV10 converged them, and any other method is a single point on those. Where 17 saddles from the same search were set against experiments, mostly for small molecules on silicon and metals, r²SCAN+rVV10's energy from the gas was off by 0.38 eV on average (70% of their mean size), and too low in 16. Against seven measured activation energies of eliminations from silanes, halodisilanes and germanes in the gas, r²SCAN+rVV10 with zero-point terms was off by 0.18 eV on average (8%), and missed our mark on the changes between like reactions (0.28 eV off, or about 100% of their mean size). On those molecules ωB97M-V (7%) and CCSD(T) (5%) met our marks. The highest step of one atom's removal didn't predict the measured activation energies of eight whole etches of Si and SiO₂, and missed our mark. Three of those, all by halogens or their atoms, had a stage for which no path to a stable product was found, and the other five were off by 0.8 eV on average (about 80%). RPBE has no dispersion term, so can put a state that dispersion binds, as it does a large adsorbed molecule, far too high. The methods' agreement is therefore also counted without it."}, {"for": ["none"], "about": "Plane-wave PAW DFT on slabs in the DFT code, with no zero-point terms. A learned potential proposed the structures, r²SCAN+rVV10 converged them, and any other method is a single point on those. Where 17 saddles from the same search were set against experiments, mostly for small molecules on silicon and metals, r²SCAN+rVV10's energy from the gas was off by 0.38 eV on average (70% of their mean size), and too low in 16. Against seven measured activation energies of eliminations from silanes, halodisilanes and germanes in the gas, r²SCAN+rVV10 with zero-point terms was off by 0.18 eV on average (8%), and missed our mark on the changes between like reactions (0.28 eV off, or about 100% of their mean size). On those molecules ωB97M-V (7%) and CCSD(T) (5%) met our marks. The highest step of one atom's removal didn't predict the measured activation energies of eight whole etches of Si and SiO₂, and missed our mark. Three of those, all by halogens or their atoms, had a stage for which no path to a stable product was found, and the other five were off by 0.8 eV on average (about 80%). RPBE has no dispersion term, so can put a state that dispersion binds, as it does a large adsorbed molecule, far too high. The methods' agreement is therefore also counted without it. A value “on a cluster” is a hybrid's on the slab, corrected to the named method on a cluster that is cut from it, and so isn't independent of that hybrid's."}], "members": [{"member": "H₂O", "note": "Its own record lists a doubt.", "r²SCAN+rVV10": 0.19, "HSE06-D3(BJ)": 0.36, "rev-vdW-DF2": 0.31, "RPBE": 1.15, "ωB97M-V": 0.36}, {"member": "none", "note": "Its own record lists a doubt.", "r²SCAN+rVV10": 1.1, "CCSD(T) on a cluster": 1.42, "HSE06-D3(BJ)": 1.24, "rev-vdW-DF2": 1.09, "RPBE": 1.43, "ωB97M-V": 1.26}], "agreement": {"margin": 0.03, "all methods but RPBE and CCSD(T) on a cluster": {"on_each_member's_sign": {"agree": 2, "disagree": 0}, "on_each_pair's_order": {"agree": 1, "disagree": 0}}, "all methods": {"on_each_member's_sign": {"agree": 2, "disagree": 0}, "on_each_pair's_order": {"agree": 1, "disagree": 0}}, "HSE06-D3(BJ) against r²SCAN+rVV10": {"on_each_member's_sign": {"agree": 2, "disagree": 0}, "on_each_pair's_order": {"agree": 1, "disagree": 0}, "mean_difference": 0.155, "mean_absolute_difference_as_percent_of_the_mean_size": 24.0, "mean_absolute_difference_in_changes_between_members_as_percent_of_their_mean_size": 3.3}, "rev-vdW-DF2 against r²SCAN+rVV10": {"on_each_member's_sign": {"agree": 2, "disagree": 0}, "on_each_pair's_order": {"agree": 1, "disagree": 0}, "mean_difference": 0.055, "mean_absolute_difference_as_percent_of_the_mean_size": 10.1, "mean_absolute_difference_in_changes_between_members_as_percent_of_their_mean_size": 14.3}, "ωB97M-V against r²SCAN+rVV10": {"on_each_member's_sign": {"agree": 2, "disagree": 0}, "on_each_pair's_order": {"agree": 1, "disagree": 0}, "mean_difference": 0.165, "mean_absolute_difference_as_percent_of_the_mean_size": 25.6, "mean_absolute_difference_in_changes_between_members_as_percent_of_their_mean_size": 1.1}, "RPBE against r²SCAN+rVV10": {"on_each_member's_sign": {"agree": 2, "disagree": 0}, "on_each_pair's_order": {"agree": 1, "disagree": 0}, "mean_difference": 0.645, "mean_absolute_difference_as_percent_of_the_mean_size": 100.0, "mean_absolute_difference_in_changes_between_members_as_percent_of_their_mean_size": 69.2}}}, {"quantity": "the adsorption energy, in eV", "methods_and_checks": [{"for": ["H₂O"], "about": "Plane-wave PAW DFT on slabs in the DFT code, with no zero-point terms. A learned potential proposed the structures, r²SCAN+rVV10 converged them, and any other method is a single point on those. Where 17 saddles from the same search were set against experiments, mostly for small molecules on silicon and metals, r²SCAN+rVV10's energy from the gas was off by 0.38 eV on average (70% of their mean size), and too low in 16. Against seven measured activation energies of eliminations from silanes, halodisilanes and germanes in the gas, r²SCAN+rVV10 with zero-point terms was off by 0.18 eV on average (8%), and missed our mark on the changes between like reactions (0.28 eV off, or about 100% of their mean size). On those molecules ωB97M-V (7%) and CCSD(T) (5%) met our marks. The highest step of one atom's removal didn't predict the measured activation energies of eight whole etches of Si and SiO₂, and missed our mark. Three of those, all by halogens or their atoms, had a stage for which no path to a stable product was found, and the other five were off by 0.8 eV on average (about 80%). RPBE has no dispersion term, so can put a state that dispersion binds, as it does a large adsorbed molecule, far too high. The methods' agreement is therefore also counted without it."}, {"for": ["none"], "about": "Plane-wave PAW DFT on slabs in the DFT code, with no zero-point terms. A learned potential proposed the structures, r²SCAN+rVV10 converged them, and any other method is a single point on those. Where 17 saddles from the same search were set against experiments, mostly for small molecules on silicon and metals, r²SCAN+rVV10's energy from the gas was off by 0.38 eV on average (70% of their mean size), and too low in 16. Against seven measured activation energies of eliminations from silanes, halodisilanes and germanes in the gas, r²SCAN+rVV10 with zero-point terms was off by 0.18 eV on average (8%), and missed our mark on the changes between like reactions (0.28 eV off, or about 100% of their mean size). On those molecules ωB97M-V (7%) and CCSD(T) (5%) met our marks. The highest step of one atom's removal didn't predict the measured activation energies of eight whole etches of Si and SiO₂, and missed our mark. Three of those, all by halogens or their atoms, had a stage for which no path to a stable product was found, and the other five were off by 0.8 eV on average (about 80%). RPBE has no dispersion term, so can put a state that dispersion binds, as it does a large adsorbed molecule, far too high. The methods' agreement is therefore also counted without it. A value “on a cluster” is a hybrid's on the slab, corrected to the named method on a cluster that is cut from it, and so isn't independent of that hybrid's."}], "members": [{"member": "H₂O", "note": "Its own record lists a doubt.", "r²SCAN+rVV10": -0.83, "HSE06-D3(BJ)": -0.73, "rev-vdW-DF2": -0.74, "RPBE": -0.3}, {"member": "none", "note": "Its own record lists a doubt.", "r²SCAN+rVV10": -0.37, "CCSD(T) on a cluster": -0.34, "HSE06-D3(BJ)": -0.32, "rev-vdW-DF2": -0.33, "RPBE": -0.07, "ωB97M-V": -0.36}]}, {"quantity": "the reaction energy, in eV", "methods_and_checks": [{"for": ["H₂O"], "about": "Plane-wave PAW DFT on slabs in the DFT code, with no zero-point terms. A learned potential proposed the structures, r²SCAN+rVV10 converged them, and any other method is a single point on those. Where 17 saddles from the same search were set against experiments, mostly for small molecules on silicon and metals, r²SCAN+rVV10's energy from the gas was off by 0.38 eV on average (70% of their mean size), and too low in 16. Against seven measured activation energies of eliminations from silanes, halodisilanes and germanes in the gas, r²SCAN+rVV10 with zero-point terms was off by 0.18 eV on average (8%), and missed our mark on the changes between like reactions (0.28 eV off, or about 100% of their mean size). On those molecules ωB97M-V (7%) and CCSD(T) (5%) met our marks. The highest step of one atom's removal didn't predict the measured activation energies of eight whole etches of Si and SiO₂, and missed our mark. Three of those, all by halogens or their atoms, had a stage for which no path to a stable product was found, and the other five were off by 0.8 eV on average (about 80%). RPBE has no dispersion term, so can put a state that dispersion binds, as it does a large adsorbed molecule, far too high. The methods' agreement is therefore also counted without it. A relay comes back unchanged, so it can't change this energy. Any differences here only show which forms of the surface and the product each case's search found."}, {"for": ["none"], "about": "Plane-wave PAW DFT on slabs in the DFT code, with no zero-point terms. A learned potential proposed the structures, r²SCAN+rVV10 converged them, and any other method is a single point on those. Where 17 saddles from the same search were set against experiments, mostly for small molecules on silicon and metals, r²SCAN+rVV10's energy from the gas was off by 0.38 eV on average (70% of their mean size), and too low in 16. Against seven measured activation energies of eliminations from silanes, halodisilanes and germanes in the gas, r²SCAN+rVV10 with zero-point terms was off by 0.18 eV on average (8%), and missed our mark on the changes between like reactions (0.28 eV off, or about 100% of their mean size). On those molecules ωB97M-V (7%) and CCSD(T) (5%) met our marks. The highest step of one atom's removal didn't predict the measured activation energies of eight whole etches of Si and SiO₂, and missed our mark. Three of those, all by halogens or their atoms, had a stage for which no path to a stable product was found, and the other five were off by 0.8 eV on average (about 80%). RPBE has no dispersion term, so can put a state that dispersion binds, as it does a large adsorbed molecule, far too high. The methods' agreement is therefore also counted without it. A value “on a cluster” is a hybrid's on the slab, corrected to the named method on a cluster that is cut from it, and so isn't independent of that hybrid's. A relay comes back unchanged, so it can't change this energy. Any differences here only show which forms of the surface and the product each case's search found."}], "members": [{"member": "H₂O", "note": "Its own record lists a doubt.", "r²SCAN+rVV10": -1.59, "HSE06-D3(BJ)": -1.38, "rev-vdW-DF2": -1.43, "RPBE": -0.97, "ωB97M-V": -1.65}, {"member": "none", "note": "Its own record lists a doubt.", "r²SCAN+rVV10": -1.59, "CCSD(T) on a cluster": -1.57, "HSE06-D3(BJ)": -1.39, "rev-vdW-DF2": -1.43, "RPBE": -0.97, "ωB97M-V": -1.65}], "agreement": {"margin": 0.03, "all methods but RPBE and CCSD(T) on a cluster": {"on_each_member's_sign": {"agree": 2, "disagree": 0}, "on_each_pair's_order": {"agree": 0, "disagree": 0, "too_close_to_tell": 1}}, "all methods": {"on_each_member's_sign": {"agree": 2, "disagree": 0}, "on_each_pair's_order": {"agree": 0, "disagree": 0, "too_close_to_tell": 1}}, "HSE06-D3(BJ) against r²SCAN+rVV10": {"on_each_member's_sign": {"agree": 2, "disagree": 0}, "on_each_pair's_order": {"agree": 0, "disagree": 0, "too_close_to_tell": 1}, "mean_difference": 0.205, "mean_absolute_difference_as_percent_of_the_mean_size": 12.9, "mean_absolute_difference_in_changes_between_members_as_percent_of_their_mean_size": null}, "rev-vdW-DF2 against r²SCAN+rVV10": {"on_each_member's_sign": {"agree": 2, "disagree": 0}, "on_each_pair's_order": {"agree": 0, "disagree": 0, "too_close_to_tell": 1}, "mean_difference": 0.16, "mean_absolute_difference_as_percent_of_the_mean_size": 10.1, "mean_absolute_difference_in_changes_between_members_as_percent_of_their_mean_size": null}, "ωB97M-V against r²SCAN+rVV10": {"on_each_member's_sign": {"agree": 2, "disagree": 0}, "on_each_pair's_order": {"agree": 0, "disagree": 0, "too_close_to_tell": 1}, "mean_difference": -0.06, "mean_absolute_difference_as_percent_of_the_mean_size": 3.8, "mean_absolute_difference_in_changes_between_members_as_percent_of_their_mean_size": null}, "RPBE against r²SCAN+rVV10": {"on_each_member's_sign": {"agree": 2, "disagree": 0}, "on_each_pair's_order": {"agree": 0, "disagree": 0, "too_close_to_tell": 1}, "mean_difference": 0.62, "mean_absolute_difference_as_percent_of_the_mean_size": 39.0, "mean_absolute_difference_in_changes_between_members_as_percent_of_their_mean_size": null}}}]}